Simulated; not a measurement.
{"fragment": "CH3CCHC(C)O", "formula": "C5H4O", "face": "Mo(321)", "about": "Part of a network of reactions for the thermal atomic layer deposition of Mo on itself. The slab was cut from the crystal at rev-vdW-DF2's lattice (a = 3.149 Å), and is 8.2 Å thick, with its lowest 45% of atoms held. It has narrow (110) terraces, between close-packed steps. In rev-vdW-DF2's tests of this slab with Cl, CO and an adatom, a finer k-mesh than the energies' moved an energy of adsorption by up to 0.02 eV (0.9%), a wider cell (where the site was the same) by 0.010 eV (0.5%), and more held layers by 0.007 eV (0.4%), where the percentages are of those energies' mean size.", "method": "Plane-wave PAW DFT. rev-vdW-DF2 made the structures and vibrations, from starts that learned potentials proposed, and r²SCAN+rVV10, optB88-vdW and RPBE are single points on those structures. optB88-vdW is close kin to rev-vdW-DF2, so their agreement shows little, and RPBE has no dispersion, so it binds large fragments too weakly. A star marks what is adsorbed. Each fragment is alone in its cell on a clean face, where a film that grows is crowded and rough. Energies are electronic, with no zero-point energy unless they say so. The slab is Mo66, with its lowest 30 atoms held, in a cell of 1.11 nm² by 25 Å, with a dipole correction. Its k-mesh is 2×2 shifted for structures and 3×3 for energies, which are extrapolated from a Gaussian smearing of 0.2 eV. Each energy had a search for lower electronic states. rev-vdW-DF2's also tested for a magnet, and the other methods have spin only where it found one. Free molecules and solids were relaxed in rev-vdW-DF2 too, in cells and meshes of their own, and each method has one cutoff for them and the slab. Atoms count as bonded within 1.22 times the sum of their covalent radii plus 0.1 Å, and hollows of different stacking aren't told apart. Wavenumbers are with the slab held still, so by the reduced mass the stretch of a bond to one of its atoms is too low, by up to about half where that atom is much the lighter.", "search": "The learned potential PET-MAD relaxed 112 starts, which were made by docking it at random sites. It then tried 96 changes to the lowest. Another learned potential relaxed 144 more starts. DFT relaxed 5 of the proposed structures.", "known_errors": ["Against 9 binding energies of H, O and small molecules on Ru, Rh and Ir, derived from measurements, the mean absolute error was 0.33 eV (29% of the mean size) in rev-vdW-DF2, 0.49 (43%) in r²SCAN+rVV10, 0.33 (29%) in optB88-vdW and 0.29 (25%) in RPBE. In rev-vdW-DF2, all of them were too strong. RPBE's error is mostly that of NH₃ and two alkanes, which it binds too weakly or not at all. In rev-vdW-DF2, 7 differences between them of over 0.2 eV (0.61 on average) were 25% off, and 100% had the right sign. So rev-vdW-DF2 missed our pass mark (0.2 eV and 25%, with differences under 50% off and 85% right in sign). Trends between faces are barely tested. No measured case had a halogen, a precursor or a large ligand, or was on Mo or a compound.", "A random 75 early fragments were searched again, about three times as hard and from another seed. In rev-vdW-DF2 that found a state over 0.1 eV lower (3% of a mean formation energy) in 6 of them, by at most 0.8 eV. The larger ones among them had had about 50 to 65 starts on PET-MAD, where later ones have 112."], "first_starts_that_became_something_else_on_PET-MAD": {"cyclo[C(CH3)CC(O)CH]*": 2, "CH3CCHCCO*": 1, "CH3CCH* + CCO*": 1}, "formation_energy_eV": {"reaction": "5 CH4(g) + H2O(g) → CH3CCHC(C)O* + 9 H2(g)", "rev-vdW-DF2": 3.09, "r²SCAN+rVV10": 3.55, "optB88-vdW": 3.2, "RPBE": 5.29, "range": "2.20 eV, 58% of their mean size (0.46 eV without RPBE)", "signs": "agree"}, "in_rev-vdW-DF2": {"bonded": "C to 4 Mo; C to 1 Mo (×3); O to 2 Mo; C to 3 Mo; H to 1 Mo", "bonds_to_the_slab_Å": {"C1–Mo(s)": [2.09, 2.18, 2.21, 2.26], "C2–Mo(s)": [2.5], "O3–Mo(s)": [2.07, 2.4], "C4–Mo(s)": [2.39], "C6–Mo(s)": [2.27, 2.3, 2.34], "C7–Mo(s)": [2.56], "H9–Mo(s)": [2.12]}, "own_bonds_Å": {"C1–C2": 1.42, "C2–O3": 1.39, "C2–C4": 1.45, "C4–C6": 1.45, "C6–C7": 1.54}, "bader_charge_e": -2.26, "bader_charges_e": {"C1": -0.91, "C2": 0.42, "O3": -1.09, "C4": -0.14, "C6": -0.55, "C7": -0.03}, "work_function_eV": {"clean": 4.45, "with_it": 4.17}, "d_band_centre_of_the_bonded_atoms_when_clean_eV": -0.19, "largest_move_of_a_slab_atom_Å": 0.17, "wavenumbers_cm-1": "118 141 205 261 281 300 310 345 394 423 458 524 551 604 789 883 914 944 1041 1102 1136 1303 1322 1328 1372 1481 2607 2917 2971 3002", "poses_and_their_eV_above_it_on_the_structures_mesh": [["C to 4 Mo; C to 1 Mo (×3); O to 2 Mo; C to 3 Mo; H to 1 Mo", 0.0], ["C to 3 Mo (×2); C to 2 Mo; O to 2 Mo; C to 1 Mo (×2); H to 1 Mo", 0.04], ["C to 4 Mo (×2); C to 3 Mo (×2); O to 2 Mo; H to 1 Mo", 0.23], ["C to 4 Mo; C to 2 Mo (×2); O to 2 Mo; C to 1 Mo (×2); H to 1 Mo", 0.24], ["C to 3 Mo (×2); C to 2 Mo (×2); O to 2 Mo; C to 1 Mo; H to 1 Mo", 0.36]], "structure_Å": "C1 0.00 0.00 0.09; C2 -0.88 0.69 0.96; O3 -1.92 -0.06 1.51; C4 -0.51 2.00 1.43; H5 -1.08 2.42 2.27; C6 0.83 2.47 1.14; C7 1.45 3.22 2.33; H8 0.69 3.81 2.85; H9 2.28 3.96 2.13; H10 1.91 2.50 3.03; Mo(s) -1.34 0.79 -1.49; Mo(s) 0.71 -1.18 -1.49; Mo(s) 1.62 1.27 -0.62; Mo(s) -1.30 -1.85 0.04; Mo(s) -3.42 0.03 0.09; Mo(s) -0.45 3.26 -0.59; Mo(s) 2.54 3.64 0.04"}, "run_times": ["a search for a fragment's poses with the learned potential PET-MAD (76 atoms): 504 s on 16 vCPUs (AMD EPYC).", "relaxations with a learned potential, and not DFT (76 atoms): 22 s on one shared H100.", "rev-vdW-DF2 relaxation of a slab, 6 runs (66 to 76 atoms): 29 to 422 s each on 16 vCPUs (AMD EPYC, Intel Xeon).", "rev-vdW-DF2 single point on a slab, with a search for lower electronic states, 4 runs (66 to 76 atoms): 16 to 618 s each on 16 vCPUs (AMD EPYC, Intel Xeon).", "r²SCAN+rVV10 single point on a slab, with a search for lower electronic states, 2 runs (66 to 76 atoms): 117 to 332 s each on 16 vCPUs (AMD EPYC, Intel Xeon).", "optB88-vdW single point on a slab, with a search for lower electronic states, 2 runs (66 to 76 atoms): 36 to 53 s each on 16 vCPUs (AMD EPYC).", "RPBE single point on a slab, with a search for lower electronic states, 2 runs (66 to 76 atoms): 34 to 65 s each on 16 vCPUs (AMD EPYC).", "rev-vdW-DF2 force constants of an adsorbate by finite differences in the DFT code, 2 runs (76 atoms): 567 to 614 s each on 16 vCPUs (AMD EPYC)."]}